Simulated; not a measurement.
{"material": "amorphous Hf₀.₉Pr₀.₁O₁.₉₅ on GaN", "family": "amorphous insulators on GaN and silicon carbide", "design": {"channel": "GaN", "host": "Hf", "guest": "Pr", "share": 0.1, "nitrogen": 0}, "what": "one periodic stack of amorphous Hf₀.₉Pr₀.₁O₁.₉₅ and GaN(0001), with two interfaces", "formula": "Ga120Hf32Pr4H18N120O79", "method": "Quenched from the melt with the learned potential PET-MAD, and partly relaxed in r²SCAN (our DFT code) with the channel's inner planes held. The barriers use this stack's line-up, HSE06 edges for the channel, and dielectric-dependent PBE0 edges for the vibrating glass. The channel is two mirrored halves, whose backs are capped with hydrogen and face each other across a gap.", "check_against_measurements": {"summary": "Barriers for holes were compared with 18 photoemission values from three groups, mostly of simple oxides on GaN. A change of insulator within one group's values was 0.63 eV off, against 1.03 eV for predicting no change, but among the metal oxides alone it was hardly better than predicting no change. Barriers for electrons failed the same check (1.6 eV off, no better than no change), and oxynitrides, the interface's own dipole and the other properties are unchecked.", "properties": {"barrier for holes": {"bar": "missed, with an error in a change of 0.63 eV, where 0.5 was allowed and predicting no change gives 1.03", "least_change_taken_as_resolved": "0.65 eV"}}, "failed": {"barrier for electrons": "an error in a change of 1.63 eV, against a bar of 0.50 and 1.60 for predicting no change"}}, "known_limit": "Against 12 measured cases on GaN and SiC, ten of this method's conduction edges were within about 0.8 eV, as often high as low. MgO's was about 3 eV too low, and that of an oxide of Al and Ti 1.5 eV too high. So a change in the barrier for electrons between insulators was no better than predicting none. Where our DFT code holds a lanthanide's 4f shell in the core, it uses pslibrary's PAW files with an added f projector. That projector was set by agreement with VASP, so a repeat in VASP isn't wholly independent.", "caveats": ["The learned potential treated Pr as La. DFT has Pr with its 4f shell in the core, so the edges leave out any 4f levels.", "By our own rule, a cell is partly crystallised if its cations' strongest Bragg peak is over half a perfect crystal's. Glassy ones have 0.15 to 0.4 of it, and some lie between.", "The hybrid's gaps of these glasses can miss those of real films by about 2 eV either way. Silica's is 9.9 eV against a measured 8.9 (Afanas'ev and Stesmans, 2000), and MgO's barriers on GaN are 2.3 eV for holes and 0.1 for electrons, against a measured 1.2 and 2.8 (Supardan and colleagues, 2019)."], "against_photoemission": "This very pair wasn't compared. In the check's HfO₂ on GaN, the barrier for holes is 0.31 eV above the median of 2 series of measurements (whose values span 1.3 eV). This design may miss by another amount.", "quench_ps": 13.8, "partly_crystallised": false, "strongest_bragg_peak_of_the_cations": 0.349, "barriers_ev": {"electrons": 1.805, "holes": 1.029}, "r2scan_gap_at_one_k_point_ev": 2.428, "largest_force_left_ev_angstrom": 0.109, "structure_from_learned_potential": {"lattice_angstrom": [[9.567, 5.524, 0.0], [-9.567, 5.524, 0.0], [0.0, 0.0, 44.955]], "sites_fractional": [["Ga", 0.9936, 0.4961, 0.6228], ["Ga", 0.1674, 0.8332, 0.6272], ["Ga", 0.0012, 0.9961, 0.6249], ["Ga", 0.162, 0.3251, 0.6203], ["Ga", 0.3317, 0.6633, 0.6226], ["Ga", 0.3366, 0.165, 0.6231], ["Ga", 0.4991, 0.4962, 0.623], ["Ga", 0.6657, 0.8285, 0.6238], ["Ga", 0.4967, 0.9966, 0.6242], ["Ga", 0.6664, 0.3318, 0.6243], ["Ga", 0.8316, 0.6641, 0.6249], ["Ga", 0.8295, 0.1619, 0.623], ["N", 0.1638, 0.6654, 0.6107], ["N", 0.3315, 0.9956, 0.6098], ["N", 0.1667, 0.1596, 0.6093], ["N", 0.3301, 0.4953, 0.6089], ["N", 0.4997, 0.8309, 0.6098], ["N", 0.501, 0.3313, 0.6093], ["N", 0.6675, 0.6647, 0.6095], ["N", 0.8345, 0.9955, 0.6101], ["N", 0.6637, 0.1639, 0.6099], ["N", 0.8297, 0.4988, 0.6096], ["N", 0.0002, 0.8299, 0.6112], ["N", 0.9946, 0.3297, 0.6086], ["Ga", 0.1662, 0.6674, 0.5668], ["Ga", 0.3328, 0.9988, 0.5666], ["Ga", 0.1666, 0.1648, 0.5659], ["Ga", 0.3334, 0.4998, 0.5658], ["Ga", 0.5005, 0.8335, 0.5664], ["Ga", 0.5004, 0.3331, 0.5662], ["Ga", 0.6674, 0.6667, 0.5663], ["Ga", 0.8338, 0.9991, 0.5665], ["Ga", 0.666, 0.1664, 0.5665], ["Ga", 0.8324, 0.4999, 0.5663], ["Ga", 0.0005, 0.8328, 0.5672], ["Ga", 0.9987, 0.333, 0.5656], ["N", 0.0, 0.5, 0.5521], ["N", 0.1667, 0.8333, 0.5521], ["N", 0.0, 0.0, 0.5521], ["N", 0.1667, 0.3333, 0.5521], ["N", 0.3333, 0.6667, 0.5521], ["N", 0.3333, 0.1667, 0.5521], ["N", 0.5, 0.5, 0.5521], ["N", 0.6667, 0.8333, 0.5521], ["N", 0.5, 0.0, 0.5521], ["N", 0.6667, 0.3333, 0.5521], ["N", 0.8333, 0.6667, 0.5521], ["N", 0.8333, 0.1667, 0.5521], ["Ga", 0.0, 0.5, 0.5086], ["Ga", 0.1667, 0.8333, 0.5086], ["Ga", 0.0, 0.0, 0.5086], ["Ga", 0.1667, 0.3333, 0.5086], ["Ga", 0.3333, 0.6667, 0.5086], ["Ga", 0.3333, 0.1667, 0.5086], ["Ga", 0.5, 0.5, 0.5086], ["Ga", 0.6667, 0.8333, 0.5086], ["Ga", 0.5, 0.0, 0.5086], ["Ga", 0.6667, 0.3333, 0.5086], ["Ga", 0.8333, 0.6667, 0.5086], ["Ga", 0.8333, 0.1667, 0.5086], ["N", 0.1667, 0.6667, 0.4943], ["N", 0.3333, 1.0, 0.4943], ["N", 0.1667, 0.1667, 0.4943], ["N", 0.3333, 0.5, 0.4943], ["N", 0.5, 0.8333, 0.4943], ["N", 0.5, 0.3333, 0.4943], ["N", 0.6667, 0.6667, 0.4943], ["N", 0.8333, 1.0, 0.4943], ["N", 0.6667, 0.1667, 0.4943], ["N", 0.8333, 0.5, 0.4943], ["N", 0.0, 0.8333, 0.4943], ["N", 1.0, 0.3333, 0.4943], ["Ga", 0.1667, 0.6667, 0.4508], ["Ga", 0.3333, 1.0, 0.4508], ["Ga", 0.1667, 0.1667, 0.4508], ["Ga", 0.3333, 0.5, 0.4508], ["Ga", 0.5, 0.8333, 0.4508], ["Ga", 0.5, 0.3333, 0.4508], ["Ga", 0.6667, 0.6667, 0.4508], ["Ga", 0.8333, 1.0, 0.4508], ["Ga", 0.6667, 0.1667, 0.4508], ["Ga", 0.8333, 0.5, 0.4508], ["Ga", 0.0, 0.8333, 0.4508], ["Ga", 1.0, 0.3333, 0.4508], ["N", 0.0, 0.5, 0.4366], ["N", 0.1667, 0.8333, 0.4366], ["N", 0.0, 0.0, 0.4366], ["N", 0.1667, 0.3333, 0.4366], ["N", 0.3333, 0.6667, 0.4366], ["N", 0.3333, 0.1667, 0.4366], ["N", 0.5, 0.5, 0.4366], ["N", 0.6667, 0.8333, 0.4366], ["N", 0.5, 0.0, 0.4366], ["N", 0.6667, 0.3333, 0.4366], ["N", 0.8333, 0.6667, 0.4366], ["N", 0.8333, 0.1667, 0.4366], ["Ga", 0.0, 0.5, 0.393], ["Ga", 0.1667, 0.8333, 0.393], ["Ga", 0.0, 0.0, 0.393], ["Ga", 0.1667, 0.3333, 0.393], ["Ga", 0.3333, 0.6667, 0.393], ["Ga", 0.3333, 0.1667, 0.393], ["Ga", 0.5, 0.5, 0.393], ["Ga", 0.6667, 0.8333, 0.393], ["Ga", 0.5, 0.0, 0.393], ["Ga", 0.6667, 0.3333, 0.393], ["Ga", 0.8333, 0.6667, 0.393], ["Ga", 0.8333, 0.1667, 0.393], ["N", 0.1667, 0.6667, 0.3788], ["N", 0.3333, 1.0, 0.3788], ["N", 0.1667, 0.1667, 0.3788], ["N", 0.3333, 0.5, 0.3788], ["N", 0.5, 0.8333, 0.3788], ["N", 0.5, 0.3333, 0.3788], ["N", 0.6667, 0.6667, 0.3788], ["N", 0.8333, 1.0, 0.3788], ["N", 0.6667, 0.1667, 0.3788], ["N", 0.8333, 0.5, 0.3788], ["N", 0.0, 0.8333, 0.3788], ["N", 1.0, 0.3333, 0.3788], ["H", 0.3333, 1.0, 0.3561], ["H", 0.1667, 0.1667, 0.3561], ["H", 0.3333, 0.5, 0.3561], ["H", 0.5, 0.8333, 0.3561], ["H", 0.6667, 0.6667, 0.3561], ["H", 0.6667, 0.1667, 0.3561], ["H", 0.8333, 0.5, 0.3561], ["H", 0.0, 0.8333, 0.3561], ["H", 1.0, 0.3333, 0.3561], ["Ga", 0.0026, 0.4991, 0.0017], ["Ga", 0.1706, 0.8331, 0.0], ["Ga", 0.0054, 0.9982, 0.9988], ["Ga", 0.1654, 0.3331, 0.9984], ["Ga", 0.3256, 0.6606, 0.9994], ["Ga", 0.3361, 0.1699, 0.0003], ["Ga", 0.5008, 0.5005, 0.0003], ["Ga", 0.6709, 0.833, 0.0008], ["Ga", 0.5, 0.9987, 0.0077], ["Ga", 0.6666, 0.3307, 0.9993], ["Ga", 0.8364, 0.665, 0.0001], ["Ga", 0.8346, 0.1628, 0.9985], ["N", 0.1667, 0.6668, 0.0151], ["N", 0.3358, 0.0041, 0.0155], ["N", 0.1678, 0.168, 0.0136], ["N", 0.3319, 0.4979, 0.0143], ["N", 0.4981, 0.8293, 0.0137], ["N", 0.5029, 0.3344, 0.014], ["N", 0.6687, 0.6648, 0.0144], ["N", 0.8381, 0.9982, 0.0139], ["N", 0.6682, 0.1656, 0.0145], ["N", 0.8334, 0.4964, 0.0144], ["N", 0.003, 0.8315, 0.0143], ["N", 0.9997, 0.3299, 0.0138], ["Ga", 0.1669, 0.6669, 0.0581], ["Ga", 0.332, 0.0006, 0.0589], ["Ga", 0.1663, 0.1671, 0.0572], ["Ga", 0.3327, 0.499, 0.0575], ["Ga", 0.4995, 0.8307, 0.0583], ["Ga", 0.5006, 0.3337, 0.0576], ["Ga", 0.6672, 0.6659, 0.0577], ["Ga", 0.8348, 0.0002, 0.0573], ["Ga", 0.669, 0.1687, 0.0584], ["Ga", 0.8334, 0.4999, 0.0577], ["Ga", 0.0001, 0.8332, 0.0575], ["Ga", 0.0004, 0.3326, 0.0574], ["N", 0.0, 0.5, 0.072], ["N", 0.1667, 0.8333, 0.072], ["N", 0.0, 0.0, 0.072], ["N", 0.1667, 0.3333, 0.072], ["N", 0.3333, 0.6667, 0.072], ["N", 0.3333, 0.1667, 0.072], ["N", 0.5, 0.5, 0.072], ["N", 0.6667, 0.8333, 0.072], ["N", 0.5, 0.0, 0.072], ["N", 0.6667, 0.3333, 0.072], ["N", 0.8333, 0.6667, 0.072], ["N", 0.8333, 0.1667, 0.072], ["Ga", 0.0, 0.5, 0.1155], ["Ga", 0.1667, 0.8333, 0.1155], ["Ga", 0.0, 0.0, 0.1155], ["Ga", 0.1667, 0.3333, 0.1155], ["Ga", 0.3333, 0.6667, 0.1155], ["Ga", 0.3333, 0.1667, 0.1155], ["Ga", 0.5, 0.5, 0.1155], ["Ga", 0.6667, 0.8333, 0.1155], ["Ga", 0.5, 0.0, 0.1155], ["Ga", 0.6667, 0.3333, 0.1155], ["Ga", 0.8333, 0.6667, 0.1155], ["Ga", 0.8333, 0.1667, 0.1155], ["N", 0.1667, 0.6667, 0.1298], ["N", 0.3333, 1.0, 0.1298], ["N", 0.1667, 0.1667, 0.1298], ["N", 0.3333, 0.5, 0.1298], ["N", 0.5, 0.8333, 0.1298], ["N", 0.5, 0.3333, 0.1298], ["N", 0.6667, 0.6667, 0.1298], ["N", 0.8333, 1.0, 0.1298], ["N", 0.6667, 0.1667, 0.1298], ["N", 0.8333, 0.5, 0.1298], ["N", 0.0, 0.8333, 0.1298], ["N", 1.0, 0.3333, 0.1298], ["Ga", 0.1667, 0.6667, 0.1733], ["Ga", 0.3333, 1.0, 0.1733], ["Ga", 0.1667, 0.1667, 0.1733], ["Ga", 0.3333, 0.5, 0.1733], ["Ga", 0.5, 0.8333, 0.1733], ["Ga", 0.5, 0.3333, 0.1733], ["Ga", 0.6667, 0.6667, 0.1733], ["Ga", 0.8333, 1.0, 0.1733], ["Ga", 0.6667, 0.1667, 0.1733], ["Ga", 0.8333, 0.5, 0.1733], ["Ga", 0.0, 0.8333, 0.1733], ["Ga", 1.0, 0.3333, 0.1733], ["N", 0.0, 0.5, 0.1876], ["N", 0.1667, 0.8333, 0.1876], ["N", 0.0, 0.0, 0.1876], ["N", 0.1667, 0.3333, 0.1876], ["N", 0.3333, 0.6667, 0.1876], ["N", 0.3333, 0.1667, 0.1876], ["N", 0.5, 0.5, 0.1876], ["N", 0.6667, 0.8333, 0.1876], ["N", 0.5, 0.0, 0.1876], ["N", 0.6667, 0.3333, 0.1876], ["N", 0.8333, 0.6667, 0.1876], ["N", 0.8333, 0.1667, 0.1876], ["Ga", 0.0, 0.5, 0.2311], ["Ga", 0.1667, 0.8333, 0.2311], ["Ga", 0.0, 0.0, 0.2311], ["Ga", 0.1667, 0.3333, 0.2311], ["Ga", 0.3333, 0.6667, 0.2311], ["Ga", 0.3333, 0.1667, 0.2311], ["Ga", 0.5, 0.5, 0.2311], ["Ga", 0.6667, 0.8333, 0.2311], ["Ga", 0.5, 0.0, 0.2311], ["Ga", 0.6667, 0.3333, 0.2311], ["Ga", 0.8333, 0.6667, 0.2311], ["Ga", 0.8333, 0.1667, 0.2311], ["N", 0.1667, 0.6667, 0.2453], ["N", 0.3333, 1.0, 0.2453], ["N", 0.1667, 0.1667, 0.2453], ["N", 0.3333, 0.5, 0.2453], ["N", 0.5, 0.8333, 0.2453], ["N", 0.5, 0.3333, 0.2453], ["N", 0.6667, 0.6667, 0.2453], ["N", 0.8333, 1.0, 0.2453], ["N", 0.6667, 0.1667, 0.2453], ["N", 0.8333, 0.5, 0.2453], ["N", 0.0, 0.8333, 0.2453], ["N", 1.0, 0.3333, 0.2453], ["H", 0.3333, 1.0, 0.268], ["H", 0.1667, 0.1667, 0.268], ["H", 0.3333, 0.5, 0.268], ["H", 0.5, 0.8333, 0.268], ["H", 0.6667, 0.6667, 0.268], ["H", 0.6667, 0.1667, 0.268], ["H", 0.8333, 0.5, 0.268], ["H", 0.0, 0.8333, 0.268], ["H", 1.0, 0.3333, 0.268], ["Pr", 0.8415, 0.8326, 0.9255], ["Pr", 0.71, 0.0959, 0.9175], ["O", 0.6482, 0.3926, 0.7197], ["O", 0.7308, 0.6931, 0.7884], ["Hf", 0.327, 0.3403, 0.9352], ["O", 0.1204, 0.2957, 0.6602], ["O", 0.8182, 0.7514, 0.8647], ["O", 0.881, 0.1901, 0.783], ["Hf", 0.4881, 0.6854, 0.9367], ["Hf", 0.1424, 0.4662, 0.6837], ["Hf", 0.0778, 0.3218, 0.7969], ["O", 0.3326, 0.6542, 0.8634], ["O", 0.7753, 0.1656, 0.8671], ["Hf", 0.3973, 0.1882, 0.878], ["Hf", 0.2026, 0.0585, 0.6957], ["O", 0.0499, 0.9865, 0.8475], ["O", 0.0139, 0.9545, 0.7896], ["O", 0.9927, 0.5394, 0.8542], ["Pr", 0.5068, 0.6681, 0.8034], ["O", 0.0421, 0.9011, 0.7214], ["O", 0.848, 0.6509, 0.7227], ["O", 0.9033, 0.3777, 0.9101], ["O", 0.2066, 0.2429, 0.7845], ["O", 0.6045, 0.2756, 0.885], ["Hf", 0.6749, 0.558, 0.7519], ["O", 0.6189, 0.6643, 0.9078], ["O", 0.2609, 0.2539, 0.851], ["O", 0.2161, 0.1609, 0.9056], ["O", 0.9763, 0.4817, 0.664], ["O", 0.3079, 0.6372, 0.9589], ["O", 0.3488, 0.013, 0.9024], ["O", 0.0436, 0.4997, 0.7977], ["Hf", 0.0911, 0.5744, 0.7513], ["O", 0.1732, 0.4405, 0.7593], ["O", 0.1641, 0.6617, 0.9058], ["O", 0.1478, 0.6208, 0.7074], ["O", 0.6549, 0.816, 0.6656], ["O", 0.501, 0.8524, 0.9153], ["O", 0.1658, 0.3403, 0.9558], ["Hf", 0.8677, 0.842, 0.8209], ["O", 0.9052, 0.4515, 0.7327], ["Pr", 0.7289, 0.2449, 0.7592], ["Hf", 0.126, 0.486, 0.9253], ["Hf", 0.9979, 0.724, 0.8704], ["O", 0.3367, 0.7557, 0.8038], ["O", 0.2245, 0.8697, 0.9615], ["O", 0.7282, 0.4813, 0.8436], ["Hf", 0.8012, 0.3611, 0.8683], ["O", 0.4477, 0.3896, 0.8931], ["O", 0.323, 0.6508, 0.6641], ["O", 0.6743, 0.3401, 0.6658], ["Hf", 0.0509, 0.1485, 0.8753], ["O", 0.0043, 0.3192, 0.7094], ["O", 0.5031, 0.5107, 0.6628], ["Hf", 0.8453, 0.8047, 0.6988], ["O", 0.0523, 0.8551, 0.9053], ["O", 0.7207, 0.9014, 0.8214], ["O", 0.4722, 0.4933, 0.762], ["O", 0.8053, 0.3169, 0.8226], ["Hf", 0.1867, 0.6245, 0.8327], ["O", 0.2228, 0.7901, 0.7449], ["Hf", 0.3205, 0.4587, 0.8672], ["Hf", 0.3487, 0.8308, 0.8877], ["O", 0.8426, 0.6514, 0.9591], ["O", 0.8099, 0.1397, 0.9593], ["O", 0.889, 0.0393, 0.9006], ["O", 0.1287, 0.1701, 0.7179], ["O", 0.0094, 0.9934, 0.6679], ["O", 0.6476, 0.6848, 0.7181], ["O", 0.2615, 0.9871, 0.7897], ["Hf", 0.6495, 0.5541, 0.8756], ["O", 0.0074, 0.5021, 0.9601], ["O", 0.3321, 0.1829, 0.9586], ["O", 0.6338, 0.1329, 0.7147], ["O", 0.3737, 0.1139, 0.8364], ["O", 0.494, 0.9914, 0.6655], ["O", 0.8265, 0.5628, 0.898], ["Hf", 0.837, 0.4843, 0.9393], ["O", 0.3115, 0.4805, 0.7085], ["O", 0.3458, 0.0147, 0.7127], ["O", 0.4779, 0.4978, 0.9591], ["O", 0.2052, 0.8065, 0.8523], ["Hf", 0.4075, 0.9598, 0.8173], ["O", 0.3275, 0.5162, 0.9127], ["Hf", 0.7699, 0.1084, 0.8243], ["O", 0.0314, 0.9828, 0.9585], ["Hf", 0.2881, 0.3445, 0.742], ["O", 0.3782, 0.2486, 0.7198], ["O", 0.963, 0.723, 0.8252], ["O", 0.8068, 0.123, 0.6635], ["Hf", 0.5161, 0.2141, 0.6961], ["O", 0.676, 0.3311, 0.9582], ["Hf", 0.1942, 0.9896, 0.9351], ["Hf", 0.4882, 0.6379, 0.6897], ["O", 0.8387, 0.6641, 0.6668], ["O", 0.7132, 0.434, 0.7786], ["Hf", 0.0991, 0.8625, 0.762], ["O", 0.4875, 0.9469, 0.8553], ["O", 0.5924, 0.0627, 0.798], ["O", 0.1169, 0.3499, 0.8868], ["O", 0.2341, 0.4663, 0.8254], ["Hf", 0.8646, 0.5223, 0.8093], ["Hf", 0.6438, 0.9821, 0.6909], ["Hf", 0.1948, 0.0994, 0.8155], ["O", 0.1851, 0.8587, 0.6682], ["Hf", 0.8315, 0.4963, 0.6942], ["O", 0.5142, 0.559, 0.8453], ["Hf", 0.3002, 0.8217, 0.6993], ["Hf", 0.9727, 0.1493, 0.6908], ["O", 0.4768, 0.813, 0.7097], ["O", 0.9857, 0.6645, 0.7724], ["O", 0.3532, 0.1686, 0.664], ["O", 0.8148, 0.9761, 0.7108], ["O", 0.6593, 0.8141, 0.9603], ["O", 0.9887, 0.1804, 0.8329]]}, "structure_after_r2scan": {"lattice_angstrom": [[9.567, 5.524, 0.0], [-9.567, 5.524, 0.0], [0.0, 0.0, 44.955]], "sites_fractional": [["Ga", 0.995, 0.4998, 0.6231], ["Ga", 0.1688, 0.8368, 0.6272], ["Ga", 0.0024, 0.9997, 0.6251], ["Ga", 0.1634, 0.3291, 0.6209], ["Ga", 0.333, 0.6669, 0.6228], ["Ga", 0.3382, 0.1686, 0.6233], ["Ga", 0.5004, 0.5, 0.6235], ["Ga", 0.6667, 0.832, 0.6241], ["Ga", 0.4976, 0.9995, 0.6244], ["Ga", 0.6679, 0.3355, 0.6247], ["Ga", 0.8329, 0.6677, 0.6251], ["Ga", 0.8305, 0.1654, 0.6233], ["N", 0.1651, 0.6687, 0.6107], ["N", 0.3328, 0.9992, 0.6098], ["N", 0.168, 0.1634, 0.6096], ["N", 0.3314, 0.4985, 0.6092], ["N", 0.5008, 0.8339, 0.6099], ["N", 0.5026, 0.335, 0.6095], ["N", 0.6687, 0.6681, 0.6096], ["N", 0.8356, 0.999, 0.6103], ["N", 0.6646, 0.1672, 0.6101], ["N", 0.831, 0.5022, 0.6097], ["N", 0.0016, 0.8335, 0.6113], ["N", 0.9956, 0.3328, 0.6089], ["Ga", 0.1664, 0.6677, 0.5669], ["Ga", 0.3329, 0.9993, 0.5667], ["Ga", 0.1667, 0.1653, 0.5662], ["Ga", 0.3336, 0.5002, 0.566], ["Ga", 0.5005, 0.8338, 0.5665], ["Ga", 0.5007, 0.3337, 0.5664], ["Ga", 0.6675, 0.6671, 0.5665], ["Ga", 0.8339, 0.9996, 0.5667], ["Ga", 0.666, 0.1669, 0.5667], ["Ga", 0.8326, 0.5004, 0.5664], ["Ga", 0.0006, 0.8333, 0.5673], ["Ga", 0.9988, 0.3333, 0.5659], ["N", 0.0, 0.5, 0.5521], ["N", 0.1667, 0.8333, 0.5521], ["N", 0.0, 0.0, 0.5521], ["N", 0.1667, 0.3333, 0.5521], ["N", 0.3333, 0.6667, 0.5521], ["N", 0.3333, 0.1667, 0.5521], ["N", 0.5, 0.5, 0.5521], ["N", 0.6667, 0.8333, 0.5521], ["N", 0.5, 0.0, 0.5521], ["N", 0.6667, 0.3333, 0.5521], ["N", 0.8333, 0.6667, 0.5521], ["N", 0.8333, 0.1667, 0.5521], ["Ga", 0.0, 0.5, 0.5086], ["Ga", 0.1667, 0.8333, 0.5086], ["Ga", 0.0, 0.0, 0.5086], ["Ga", 0.1667, 0.3333, 0.5086], ["Ga", 0.3333, 0.6667, 0.5086], ["Ga", 0.3333, 0.1667, 0.5086], ["Ga", 0.5, 0.5, 0.5086], ["Ga", 0.6667, 0.8333, 0.5086], ["Ga", 0.5, 0.0, 0.5086], ["Ga", 0.6667, 0.3333, 0.5086], ["Ga", 0.8333, 0.6667, 0.5086], ["Ga", 0.8333, 0.1667, 0.5086], ["N", 0.1667, 0.6667, 0.4943], ["N", 0.3333, 1.0, 0.4943], ["N", 0.1667, 0.1667, 0.4943], ["N", 0.3333, 0.5, 0.4943], ["N", 0.5, 0.8333, 0.4943], ["N", 0.5, 0.3333, 0.4943], ["N", 0.6667, 0.6667, 0.4943], ["N", 0.8333, 1.0, 0.4943], ["N", 0.6667, 0.1667, 0.4943], ["N", 0.8333, 0.5, 0.4943], ["N", 0.0, 0.8333, 0.4943], ["N", 1.0, 0.3333, 0.4943], ["Ga", 0.1667, 0.6667, 0.4508], ["Ga", 0.3333, 1.0, 0.4508], ["Ga", 0.1667, 0.1667, 0.4508], ["Ga", 0.3333, 0.5, 0.4508], ["Ga", 0.5, 0.8333, 0.4508], ["Ga", 0.5, 0.3333, 0.4508], ["Ga", 0.6667, 0.6667, 0.4508], ["Ga", 0.8333, 1.0, 0.4508], ["Ga", 0.6667, 0.1667, 0.4508], ["Ga", 0.8333, 0.5, 0.4508], ["Ga", 0.0, 0.8333, 0.4508], ["Ga", 1.0, 0.3333, 0.4508], ["N", 0.0, 0.5, 0.4366], ["N", 0.1667, 0.8333, 0.4366], ["N", 0.0, 0.0, 0.4366], ["N", 0.1667, 0.3333, 0.4366], ["N", 0.3333, 0.6667, 0.4366], ["N", 0.3333, 0.1667, 0.4366], ["N", 0.5, 0.5, 0.4366], ["N", 0.6667, 0.8333, 0.4366], ["N", 0.5, 0.0, 0.4366], ["N", 0.6667, 0.3333, 0.4366], ["N", 0.8333, 0.6667, 0.4366], ["N", 0.8333, 0.1667, 0.4366], ["Ga", 0.0, 0.5, 0.393], ["Ga", 0.1667, 0.8333, 0.393], ["Ga", 0.0, 0.0, 0.393], ["Ga", 0.1667, 0.3333, 0.393], ["Ga", 0.3333, 0.6667, 0.393], ["Ga", 0.3333, 0.1667, 0.393], ["Ga", 0.5, 0.5, 0.393], ["Ga", 0.6667, 0.8333, 0.393], ["Ga", 0.5, 0.0, 0.393], ["Ga", 0.6667, 0.3333, 0.393], ["Ga", 0.8333, 0.6667, 0.393], ["Ga", 0.8333, 0.1667, 0.393], ["N", 0.1667, 0.6667, 0.3788], ["N", 0.3333, 1.0, 0.3788], ["N", 0.1667, 0.1667, 0.3788], ["N", 0.3333, 0.5, 0.3788], ["N", 0.5, 0.8333, 0.3788], ["N", 0.5, 0.3333, 0.3788], ["N", 0.6667, 0.6667, 0.3788], ["N", 0.8333, 1.0, 0.3788], ["N", 0.6667, 0.1667, 0.3788], ["N", 0.8333, 0.5, 0.3788], ["N", 0.0, 0.8333, 0.3788], ["N", 1.0, 0.3333, 0.3788], ["H", 0.3333, 1.0, 0.3561], ["H", 0.1667, 0.1667, 0.3561], ["H", 0.3333, 0.5, 0.3561], ["H", 0.5, 0.8333, 0.3561], ["H", 0.6667, 0.6667, 0.3561], ["H", 0.6667, 0.1667, 0.3561], ["H", 0.8333, 0.5, 0.3561], ["H", 0.0, 0.8333, 0.3561], ["H", 1.0, 0.3333, 0.3561], ["Ga", 0.0016, 0.5006, 0.0012], ["Ga", 0.1696, 0.8345, 0.9999], ["Ga", 0.0039, 0.9997, 0.9988], ["Ga", 0.1646, 0.3346, 0.9981], ["Ga", 0.3258, 0.6623, 0.9996], ["Ga", 0.335, 0.1717, 0.0002], ["Ga", 0.5002, 0.5025, 1.0], ["Ga", 0.6706, 0.8352, 0.0007], ["Ga", 0.4995, 0.0006, 0.0071], ["Ga", 0.6657, 0.3328, 0.9994], ["Ga", 0.8354, 0.6669, 1.0], ["Ga", 0.8321, 0.1641, 0.9979], ["N", 0.166, 0.6681, 0.015], ["N", 0.3351, 0.0057, 0.0153], ["N", 0.1669, 0.1695, 0.0136], ["N", 0.3312, 0.4989, 0.0144], ["N", 0.4982, 0.8314, 0.0138], ["N", 0.5018, 0.3362, 0.014], ["N", 0.668, 0.6664, 0.0144], ["N", 0.8373, 0.0005, 0.0139], ["N", 0.667, 0.1677, 0.0146], ["N", 0.8332, 0.4984, 0.0144], ["N", 0.0023, 0.833, 0.0143], ["N", 0.9987, 0.3315, 0.0135], ["Ga", 0.1666, 0.667, 0.0579], ["Ga", 0.332, 0.0009, 0.0586], ["Ga", 0.1661, 0.1674, 0.0571], ["Ga", 0.3325, 0.499, 0.0574], ["Ga", 0.4996, 0.8312, 0.0581], ["Ga", 0.5004, 0.334, 0.0574], ["Ga", 0.667, 0.666, 0.0576], ["Ga", 0.8348, 0.0006, 0.0571], ["Ga", 0.6688, 0.1688, 0.0582], ["Ga", 0.8334, 0.5002, 0.0575], ["Ga", 1.0, 0.8333, 0.0574], ["Ga", 0.0003, 0.3328, 0.0571], ["N", 0.0, 0.5, 0.072], ["N", 0.1667, 0.8333, 0.072], ["N", 0.0, 0.0, 0.072], ["N", 0.1667, 0.3333, 0.072], ["N", 0.3333, 0.6667, 0.072], ["N", 0.3333, 0.1667, 0.072], ["N", 0.5, 0.5, 0.072], ["N", 0.6667, 0.8333, 0.072], ["N", 0.5, 0.0, 0.072], ["N", 0.6667, 0.3333, 0.072], ["N", 0.8333, 0.6667, 0.072], ["N", 0.8333, 0.1667, 0.072], ["Ga", 0.0, 0.5, 0.1155], ["Ga", 0.1667, 0.8333, 0.1155], ["Ga", 0.0, 0.0, 0.1155], ["Ga", 0.1667, 0.3333, 0.1155], ["Ga", 0.3333, 0.6667, 0.1155], ["Ga", 0.3333, 0.1667, 0.1155], ["Ga", 0.5, 0.5, 0.1155], ["Ga", 0.6667, 0.8333, 0.1155], ["Ga", 0.5, 0.0, 0.1155], ["Ga", 0.6667, 0.3333, 0.1155], ["Ga", 0.8333, 0.6667, 0.1155], ["Ga", 0.8333, 0.1667, 0.1155], ["N", 0.1667, 0.6667, 0.1298], ["N", 0.3333, 1.0, 0.1298], ["N", 0.1667, 0.1667, 0.1298], ["N", 0.3333, 0.5, 0.1298], ["N", 0.5, 0.8333, 0.1298], ["N", 0.5, 0.3333, 0.1298], ["N", 0.6667, 0.6667, 0.1298], ["N", 0.8333, 1.0, 0.1298], ["N", 0.6667, 0.1667, 0.1298], ["N", 0.8333, 0.5, 0.1298], ["N", 0.0, 0.8333, 0.1298], ["N", 1.0, 0.3333, 0.1298], ["Ga", 0.1667, 0.6667, 0.1733], ["Ga", 0.3333, 1.0, 0.1733], ["Ga", 0.1667, 0.1667, 0.1733], ["Ga", 0.3333, 0.5, 0.1733], ["Ga", 0.5, 0.8333, 0.1733], ["Ga", 0.5, 0.3333, 0.1733], ["Ga", 0.6667, 0.6667, 0.1733], ["Ga", 0.8333, 1.0, 0.1733], ["Ga", 0.6667, 0.1667, 0.1733], ["Ga", 0.8333, 0.5, 0.1733], ["Ga", 0.0, 0.8333, 0.1733], ["Ga", 1.0, 0.3333, 0.1733], ["N", 0.0, 0.5, 0.1876], ["N", 0.1667, 0.8333, 0.1876], ["N", 0.0, 0.0, 0.1876], ["N", 0.1667, 0.3333, 0.1876], ["N", 0.3333, 0.6667, 0.1876], ["N", 0.3333, 0.1667, 0.1876], ["N", 0.5, 0.5, 0.1876], ["N", 0.6667, 0.8333, 0.1876], ["N", 0.5, 0.0, 0.1876], ["N", 0.6667, 0.3333, 0.1876], ["N", 0.8333, 0.6667, 0.1876], ["N", 0.8333, 0.1667, 0.1876], ["Ga", 0.0, 0.5, 0.2311], ["Ga", 0.1667, 0.8333, 0.2311], ["Ga", 0.0, 0.0, 0.2311], ["Ga", 0.1667, 0.3333, 0.2311], ["Ga", 0.3333, 0.6667, 0.2311], ["Ga", 0.3333, 0.1667, 0.2311], ["Ga", 0.5, 0.5, 0.2311], ["Ga", 0.6667, 0.8333, 0.2311], ["Ga", 0.5, 0.0, 0.2311], ["Ga", 0.6667, 0.3333, 0.2311], ["Ga", 0.8333, 0.6667, 0.2311], ["Ga", 0.8333, 0.1667, 0.2311], ["N", 0.1667, 0.6667, 0.2453], ["N", 0.3333, 1.0, 0.2453], ["N", 0.1667, 0.1667, 0.2453], ["N", 0.3333, 0.5, 0.2453], ["N", 0.5, 0.8333, 0.2453], ["N", 0.5, 0.3333, 0.2453], ["N", 0.6667, 0.6667, 0.2453], ["N", 0.8333, 1.0, 0.2453], ["N", 0.6667, 0.1667, 0.2453], ["N", 0.8333, 0.5, 0.2453], ["N", 0.0, 0.8333, 0.2453], ["N", 1.0, 0.3333, 0.2453], ["H", 0.3333, 1.0, 0.268], ["H", 0.1667, 0.1667, 0.268], ["H", 0.3333, 0.5, 0.268], ["H", 0.5, 0.8333, 0.268], ["H", 0.6667, 0.6667, 0.268], ["H", 0.6667, 0.1667, 0.268], ["H", 0.8333, 0.5, 0.268], ["H", 0.0, 0.8333, 0.268], ["H", 1.0, 0.3333, 0.268], ["Pr", 0.8392, 0.8333, 0.9248], ["Pr", 0.7083, 0.0973, 0.9151], ["O", 0.6527, 0.4028, 0.7202], ["O", 0.7342, 0.7027, 0.7884], ["Hf", 0.3279, 0.3453, 0.9348], ["O", 0.1247, 0.306, 0.6608], ["O", 0.8181, 0.7608, 0.8652], ["O", 0.8838, 0.2016, 0.782], ["Hf", 0.4876, 0.6918, 0.9364], ["Hf", 0.146, 0.4765, 0.6844], ["Hf", 0.0808, 0.3313, 0.7963], ["O", 0.3289, 0.659, 0.8643], ["O", 0.7841, 0.1723, 0.8656], ["Hf", 0.3989, 0.1915, 0.8785], ["Hf", 0.2071, 0.0706, 0.6962], ["O", 0.0515, 0.9931, 0.8478], ["O", 0.017, 0.9627, 0.7899], ["O", 0.99, 0.5442, 0.8542], ["Pr", 0.5089, 0.6776, 0.8024], ["O", 0.0473, 0.9118, 0.7214], ["O", 0.8541, 0.6619, 0.7231], ["O", 0.8993, 0.3794, 0.9098], ["O", 0.2098, 0.2522, 0.7843], ["O", 0.6039, 0.2638, 0.8864], ["Hf", 0.6794, 0.5687, 0.752], ["O", 0.6151, 0.6729, 0.9069], ["O", 0.2606, 0.2607, 0.8512], ["O", 0.2151, 0.1665, 0.9055], ["O", 0.9805, 0.492, 0.6643], ["O", 0.3099, 0.643, 0.9593], ["O", 0.3443, 0.0159, 0.903], ["O", 0.0438, 0.5079, 0.7979], ["Hf", 0.0935, 0.5857, 0.752], ["O", 0.179, 0.4539, 0.7595], ["O", 0.1604, 0.6642, 0.9062], ["O", 0.1493, 0.6304, 0.708], ["O", 0.6581, 0.8243, 0.6658], ["O", 0.4997, 0.8614, 0.916], ["O", 0.1665, 0.3445, 0.9559], ["Hf", 0.8694, 0.8515, 0.8209], ["O", 0.9078, 0.4605, 0.7337], ["Pr", 0.7278, 0.2551, 0.7596], ["Hf", 0.1224, 0.4877, 0.9248], ["Hf", 0.9966, 0.7285, 0.8708], ["O", 0.3395, 0.7639, 0.8046], ["O", 0.2212, 0.8733, 0.9615], ["O", 0.7237, 0.4827, 0.8442], ["Hf", 0.7988, 0.3627, 0.8678], ["O", 0.4521, 0.3955, 0.8928], ["O", 0.326, 0.6585, 0.6643], ["O", 0.6782, 0.3484, 0.6661], ["Hf", 0.0491, 0.1533, 0.875], ["O", 0.007, 0.3289, 0.7097], ["O", 0.5062, 0.5187, 0.6632], ["Hf", 0.85, 0.8146, 0.6987], ["O", 0.0493, 0.8586, 0.9057], ["O", 0.7196, 0.9078, 0.8207], ["O", 0.4767, 0.5054, 0.7622], ["O", 0.8044, 0.3231, 0.822], ["Hf", 0.1864, 0.6307, 0.8329], ["O", 0.2267, 0.8009, 0.7455], ["Hf", 0.3205, 0.4647, 0.8669], ["Hf", 0.346, 0.8355, 0.888], ["O", 0.8418, 0.655, 0.9591], ["O", 0.7987, 0.1381, 0.9593], ["O", 0.8876, 0.0421, 0.9008], ["O", 0.1329, 0.1815, 0.7182], ["O", 0.0125, 0.0022, 0.6681], ["O", 0.652, 0.694, 0.7181], ["O", 0.2639, 0.9951, 0.7903], ["Hf", 0.649, 0.5663, 0.8746], ["O", 0.0042, 0.5043, 0.9599], ["O", 0.3292, 0.1869, 0.9588], ["O", 0.6359, 0.1417, 0.7151], ["O", 0.3735, 0.1199, 0.8371], ["O", 0.4959, 0.9951, 0.6656], ["O", 0.8214, 0.5682, 0.8982], ["Hf", 0.8337, 0.4876, 0.9389], ["O", 0.3161, 0.4917, 0.709], ["O", 0.3486, 0.0245, 0.7127], ["O", 0.4783, 0.5017, 0.959], ["O", 0.2017, 0.8101, 0.8529], ["Hf", 0.4096, 0.9684, 0.8175], ["O", 0.3261, 0.519, 0.9128], ["Hf", 0.7746, 0.1167, 0.8227], ["O", 0.0262, 0.9848, 0.9586], ["Hf", 0.2923, 0.3558, 0.7423], ["O", 0.3819, 0.259, 0.7202], ["O", 0.9577, 0.7275, 0.8259], ["O", 0.8098, 0.1322, 0.6639], ["Hf", 0.5199, 0.2252, 0.6964], ["O", 0.6742, 0.337, 0.9585], ["Hf", 0.1903, 0.9936, 0.9353], ["Hf", 0.4922, 0.6472, 0.69], ["O", 0.8413, 0.6723, 0.667], ["O", 0.7126, 0.442, 0.779], ["Hf", 0.1028, 0.8727, 0.7621], ["O", 0.4843, 0.9527, 0.8561], ["O", 0.5934, 0.0717, 0.7978], ["O", 0.1157, 0.3544, 0.8865], ["O", 0.234, 0.4732, 0.8255], ["Hf", 0.8635, 0.5291, 0.8096], ["Hf", 0.6471, 0.9913, 0.6914], ["Hf", 0.1963, 0.1085, 0.8157], ["O", 0.1882, 0.8633, 0.6681], ["Hf", 0.8361, 0.5059, 0.6949], ["O", 0.5131, 0.5688, 0.8448], ["Hf", 0.3036, 0.831, 0.6996], ["Hf", 0.9761, 0.1594, 0.6912], ["O", 0.4801, 0.8221, 0.7101], ["O", 0.989, 0.6762, 0.7732], ["O", 0.3568, 0.1769, 0.6641], ["O", 0.818, 0.9852, 0.711], ["O", 0.6595, 0.8139, 0.9604], ["O", 0.9927, 0.1856, 0.8317]]}, "definitions": "The barrier for holes is the channel's valence edge less the insulator's, and that for electrons is the insulator's conduction edge less the channel's. By our own rule, the glass's valence edge passes over one filled level for every 20 anions, which in oxides usually puts it 0.2 to 0.7 eV under the highest, and with nitrogen can put it further. Its conduction edge passes over up to as many empty levels that are spread over fewer than ten atoms.", "run_times": ["r²SCAN and HSE06 on the channel's crystal in our DFT code (4 atoms): 11 s on 16 vCPUs (Intel Xeon).", "melt, quench and vibrations of the glass with PET-MAD, 6 runs (106 atoms): 1,609 to 2,094 s each on 4 vCPUs (AMD EPYC).", "r²SCAN relaxation of the glass in our DFT code, 6 runs (106 atoms): 144 to 896 s each on 16 vCPUs (AMD EPYC, Intel Xeon).", "levels of the glass in our DFT code, once with HSE06 and twice with dielectric-dependent PBE0, 6 runs (106 atoms): 739 to 2,829 s each on 16 vCPUs (Intel Xeon).", "melt and quench of the insulator on the channel with PET-MAD, 10 runs (283 atoms): 890 to 1,595 s each on 16 vCPUs (AMD EPYC, Intel Xeon).", "r²SCAN relaxation of the stack in our DFT code, 10 runs (373 atoms): 545 to 998 s each on 16 vCPUs (Intel Xeon)."]}